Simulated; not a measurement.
{"formula": "CsGaBP2O8(OH)", "space_group": "P2_1/c", "property": "Bader charges", "method": {"name": "r²SCAN, with Bader's analysis of the density", "program": "our DFT code", "known_error": "In our tests on over 100 crystals, our DFT code's and VASP's mean charges of an element differed by 0.01 e in the median, and by about 0.3 e at most, in perchlorates, where our DFT code's match a calculation with all the electrons."}, "notes": ["Sites are numbered by element in the order of the structure's list, and are given only where an element's atoms differ by 0.05 e or more.", "A Bader charge is not an oxidation state: in a salt it's usually smaller, and in an alloy it also counts how the atoms share the space.", "Our own script averages the atoms' charges, and gives any maximum of the density on a bond between two like atoms of a non-metal or metalloid to those atoms.", "The remaining notes are on the crystal's structure and ground state.", "The gap in r²SCAN is typically 20 to 30% too narrow, by our tests."], "structure": {"cell": {"a": 9.361, "b": 8.685, "c": 9.655, "beta": 103.95}, "sites": [["Cs", "4e", 0.1947, 0.1147, 0.0552], ["Ga", "4e", 0.2, 0.6552, 0.9308], ["H", "4e", 0.399, 0.0546, 0.506], ["B", "4e", 0.3414, 0.0386, 0.6998], ["P", "4e", 0.0716, 0.5703, 0.2029], ["P", "4e", 0.4148, 0.7291, 0.719], ["O", "4e", 0.0739, 0.5118, 0.8069], ["O", "4e", 0.077, 0.6604, 0.0689], ["O", "4e", 0.0966, 0.6703, 0.3367], ["O", "4e", 0.1973, 0.0549, 0.7306], ["O", "4e", 0.3136, 0.0322, 0.5416], ["O", "4e", 0.343, 0.6305, 0.8132], ["O", "4e", 0.3439, 0.714, 0.5611], ["O", "4e", 0.421, 0.1788, 0.7552], ["O", "4e", 0.4233, 0.5985, 0.2661]], "relaxed_in": "r²SCAN", "starting_structure": "a measured one from the Crystallography Open Database"}, "values": {"mean_charges_e": {"Cs": 0.92, "Ga": 2.14, "H": 0.59, "B": 2.45, "P": 3.9, "O": -1.54}, "charges_of_unlike_sites_e": {"O1": -1.53, "O2": -1.54, "O3": -1.54, "O4": -1.62, "O5": -1.37, "O6": -1.54, "O7": -1.53, "O8": -1.62, "O9": -1.62}, "mean_basin_volumes_Å3": {"Cs": 34.8, "Ga": 6.7, "H": 3.1, "B": 1.1, "P": 2.8, "O": 15.2}}, "ground_state": {"method": "r²SCAN", "program": "our DFT code", "energy_above_hull_meV_per_atom": 0, "magnetic_order": "none"}, "run_times": {"this_property": ["Our DFT code, r²SCAN single point with Bader charges (60 atoms, 60 k-points): 2.6 min on 16 vCPUs (AMD EPYC)."]}}